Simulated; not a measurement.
{"formula": "CsErHgS3", "space_group": "Cmcm", "property": "refractive index and optical absorption", "method": {"name": "r²SCAN+rVV10 by independent particles, moved to HSE06's gap, without excitons, local fields, phonons or spin–orbit coupling", "program": "our DFT code", "known_error": "We have no test with 4f electrons held in the core, and in our tests on 54 other crystals with direct gaps over 1.2 eV, it missed the refractive index measured below the gap by 3% on average."}, "notes": ["If p, d or f levels of Hg form a band edge, spin–orbit coupling mixes them, which can shrink the spread between polarisations. The 4f electrons of Er are held in the core, so every transition from or to them is missing, and the real crystal can absorb light below these onsets.", "The onsets share the error of HSE06's gap. In our tests on six semiconductors with 4f electrons in the core, HSE06's gap was narrower than the measured one, mostly an edge of absorption, by 0.35 eV on average and by up to 0.6.", "The remaining notes are on the crystal's structure and ground state.", "Er is calculated as trivalent, with its 4f electrons held in the core, so their moment and levels are left out. Its PAW file is pslibrary's, regenerated with an added f projector that was set by agreement with VASP.", "The gap in r²SCAN+rVV10 is usually too narrow, but the 4f levels that are left out, above all Pr's and Tb's, can really lie inside a wide gap, and make the real one narrower still.", "The ground state's values with spin–orbit coupling are our DFT code's without it, plus the changes that VASP finds in r²SCAN, since our DFT code can't add it with our PAW files that hold 4f electrons in the core."], "structure": {"cell": {"a": 4.068, "b": 15.415, "c": 10.577}, "sites": [["Cs", "4c", 0, 0.2634, 0.25], ["Er", "4a", 0, 0, 0], ["Hg", "4c", 0, 0.5559, 0.25], ["S", "4c", 0, 0.9469, 0.25], ["S", "8f", 0, 0.382, 0.5364]], "relaxed_in": "r²SCAN+rVV10", "starting_structure": "a calculated one from the Open Quantum Materials Database"}, "values": {"refractive_index_at_long_wavelengths": 2.28, "electronic_permittivity": 5.19, "refractive_index_at_589_nm": 2.4, "refractive_index_at_589_nm_by_polarisation": {"along a": 2.38, "along b": 2.28, "along c": 2.52}, "birefringence_at_long_wavelengths": 0.196, "birefringence_at_589_nm": 0.241, "abbe_number": 14, "onset_of_direct_absorption_at_1_per_μm_eV": 3.13, "onset_above_band_gap_eV": 0.08, "onset_of_direct_absorption_at_10_per_μm_eV": 3.9, "direct_absorption_at_589_nm_per_μm": 0, "efficiency_of_an_ideal_solar_cell_0.5_μm_thick_by_direct_absorption_percent": 3.4}, "ground_state": {"method": "r²SCAN+rVV10", "program": "our DFT code", "energy_above_hull_meV_per_atom": 16, "magnetic_order_without_4f_moments": "none"}, "notes_on_the_results": {"notes": ["Every transition is moved up by 0.63 eV, which makes the least direct gap 3.06 eV, as in HSE06. That is also its band gap.", "The transition across r²SCAN+rVV10's least direct gap, at Γ, is allowed: its Kane energy 2|p|²/m is 1.63 eV, as a mean over polarisations (4.9 along a, 0.00 along b and 0.00 along c). Another strong transition lies only 0.12 eV higher, and isn't counted.", "Some polarisation reaches 1 per μm at 3.06 eV, and at 3.20 eV all of them do, a spread of 0.15 eV. By axis, it is first reached at 3.06 eV along a, 3.20 eV along b and 3.17 eV along c.", "Up to 10 eV, the mean ε₂, smoothed by 0.1 eV, has peaks of 7.9 at 5.4 eV and 7.0 at 6.5 eV.", "Sunlight (AM1.5G) offers 1.6 mA/cm² above the band gap of 3.06 eV, of which a film 500 nm thick on a mirror, with no reflection at its front, absorbs 1.3. With only the radiative loss of a perfect absorber with that gap, a film's efficiency would be 3.4%."]}, "run_times": {"this_property": ["Our DFT code, HSE06 single point (12 atoms, 48 k-points): 71 s on 16 vCPUs (AMD EPYC).", "Our DFT code, r²SCAN+rVV10 single point with independent-particle optics (12 atoms, 81 k-points, 128 bands, k·p interpolation between the k-points): 49 s on 4 vCPUs (AMD EPYC).", "Our DFT code, r²SCAN+rVV10 single point with independent-particle optics (12 atoms, 81 k-points, 1 k-point for the optics, 33 empty bands): 27 s on 4 vCPUs (AMD EPYC).", "Together these used 24 vCPU-minutes."]}}